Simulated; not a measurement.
{"formula": "CuMgMn3O8", "space_group": "Cm", "property": "magnetic ground state among collinear orders", "method": {"name": "r²SCAN+U (U = 1.7 eV on Mn)", "program": "dft", "known_error": "On oxides and halides with a U in our tests, it told rightly whether a magnet has a net moment or is an antiferromagnet in 158 of 184, missed measured ordered moments by 0.3 μB on average, and gave an order to 10 of 11 that really have none. Its competing phases and elements may have used any of our builds. Put on one zero, their energies agreed within 0.13 meV per atom in nine of ten, but about one magnetic run in fifty ended in another state."}, "notes": ["The moments are spins alone, and a site's is that within a sphere whose radius is about 0.4 of its atom's shortest bond.", "A label such as Mn1 counts that element's sites, in the structure's order.", "r²SCAN binds monovalent Cu in oxides too weakly against divalent Cu and the metal, by about 0.1 eV for each Cu atom in our test against measurement. So it makes Cu₂O unstable against CuO and Cu, though the real one is stable."], "caution": "Some of these results are doubtful; see the notes after them.", "structure": {"cell": {"a": 10.619, "b": 5.732, "c": 5.728, "beta": 126.55}, "sites": [["Cu", "2a", 0, 0, 0], ["Mg", "2a", 0.3851, 0, 0.6404], ["Mn", "2a", 0.9979, 0, 0.4877], ["Mn", "4b", 0.2501, 0.2554, 0.9957], ["O", "2a", 0.2616, 0, 0.2228], ["O", "2a", 0.2299, 0, 0.743], ["O", "2a", 0.7749, 0, 0.2476], ["O", "2a", 0.7296, 0, 0.7686], ["O", "4b", 0.0224, 0.2249, 0.7657], ["O", "4b", 0.4691, 0.2778, 0.2208]], "relaxed_in": "r²SCAN+U (U = 1.7 eV on Mn)", "starting_structure": "a calculated one from the Materials Project"}, "values": {"magnetic_order": "antiferromagnetic", "kind_of_order_is_decided_in_this_method": true, "net_moment_μB_per_formula_unit": 0.0, "site_moments_μB": {"Cu": [0.65, -0.65], "Mn1": [2.64, -2.64], "Mn2": [2.59, -2.59], "O3": [0.09, -0.09], "O5": [0.08, -0.08], "O6": [0.13, -0.13]}, "list_of_orders": [{"order": "the ground state's order (spins opposed in none of the Mn2–Mn2 pairs at 2.81 Å, all of the Cu–Mn1 pairs at 2.82 Å, none of the Mn1–Mn2 pairs at 2.83 Å, none of the Cu–Mn1 pairs at 2.93 Å and all of the Mn1–Mn2 pairs at 2.93 Å)", "energy_meV_per_magnetic_atom": -21}, {"order": "Cu opposed to Mn (spins opposed in none of the Mn2–Mn2 pairs at 2.81 Å, all of the Cu–Mn1 pairs at 2.82 Å, none of the Mn1–Mn2 pairs at 2.83 Å, all of the Cu–Mn1 pairs at 2.93 Å and none of the Mn1–Mn2 pairs at 2.93 Å)", "energy_meV_per_magnetic_atom": -19.1}, {"order": "spins opposed in none of the Mn2–Mn2 pairs at 2.81 Å, all of the Cu–Mn1 pairs at 2.82 Å, none of the Mn1–Mn2 pairs at 2.83 Å, none of the Cu–Mn1 pairs at 2.93 Å and none of the Mn1–Mn2 pairs at 2.93 Å", "energy_meV_per_magnetic_atom": -16.8}, {"order": "spins opposed in all of the Mn2–Mn2 pairs at 2.81 Å, none of the Cu–Mn1 pairs at 2.82 Å, half of the Mn1–Mn2 pairs at 2.83 Å, none of the Cu–Mn1 pairs at 2.93 Å and none of the Mn1–Mn2 pairs at 2.93 Å", "energy_meV_per_magnetic_atom": -0.8}, {"order": "parallel spins", "energy_meV_per_magnetic_atom": 0}]}, "ground_state": {"method": "r²SCAN+U", "program": "dft", "energy_above_hull_meV_per_atom": 68}, "notes_on_the_results": {"notes": ["By their coarse meshes of k-points, the list's energies can be several meV off.", "Spins are opposed in all of the Cu–Mn1 pairs at 2.81 Å and in none of the Mn1–Mn2 pairs at 2.83 Å.", "This is the lowest state found from 23 collinear starts. The list's distances and energies, per Cu or Mn atom, are from rougher runs with fewer k-points, on the structure relaxed from parallel spins. With the two compared states relaxed and with the full k-points, this state lies 23 meV per Cu or Mn atom below parallel spins. In rougher runs, whose k-points may differ, another magnetic order lies only 1.9 meV per Cu or Mn atom above the one that is given, and has a gap in r²SCAN+U that is about 0.3 eV narrower. The list leaves out further states, from −11.2 up.", "The crystal has moments on Cu, which has no U, and in our tests on such compounds the gap in r²SCAN+U was typically a third of HSE06's."]}}